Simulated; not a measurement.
{"formula": "HgSiF6", "space_group": "R-3", "property": "orbital make-up of the electronic states", "method": {"name": "r²SCAN, with Löwdin's projections of the states", "program": "our DFT code", "known_error": "In our tests on 61 crystals, our DFT code and VASP agreed within 0.05 eV on a centre and 1 point on a share nine times in ten, but another choice of orbitals often changes a share by 10 to 60% of itself, and typically moves a centre by 0.1 eV, or by 0.3 for an early metal's d and 0.7 for a metal's p."}, "notes": ["Our DFT code projects the states on free atoms' orbitals, made orthogonal by Löwdin's method, and our own script averages over energy, so counts and shares are approximate.", "A shell's centre is the mean energy of the middle 80% of its filled states, over all its element's atoms, and its marks are the means around their 10% and 90% points. Its count includes its share of the bonds, so a formally empty shell has one too.", "What a shell has below the lowest energy that is counted, as in the 2s bands of N, O and F, is left out, so its count can be short.", "Energies are from the valence-band top, and states are counted down to −12 eV, or −17 for Hg 5d. A shell may have gaps between its marks, so its centre is a mean and needn't be a level. Weight in a distant band can pull a mark far out, and the centre too.", "The shares of the highest filled and the lowest empty state are means over any states that are degenerate with them. Those within 0.3 eV can differ, since a flatter band nearby can outweigh that state.", "These states are calculated without spin–orbit coupling, which would split Hg 5d.", "The remaining notes are on the crystal's structure and ground state.", "The gap of a halide in r²SCAN is typically 25 to 35% too narrow, by our tests."], "caution": "Some of these results are doubtful; see the notes after them.", "structure": {"cell": {"a": 5.008, "c": 13.777}, "sites": [["Hg", "3a", 0, 0, 0], ["Si", "3b", 0, 0, 0.5], ["F", "18f", -0.0213, 0.2652, 0.5709]], "relaxed_in": "r²SCAN", "starting_structure": "a calculated one, made by putting other elements into a structure from the Materials Project or the Crystallography Open Database and relaxing it with the learned potential PET-OMat"}, "values": {"filled_shells": {"Hg 5d": {"electrons_per_atom": 10.0, "centre_eV": -3.13, "lower_mark_eV": -4.8, "upper_mark_eV": -0.7}, "Si 3p": {"electrons_per_atom": 0.6, "centre_eV": -4.55, "lower_mark_eV": -5.4, "upper_mark_eV": -2.3}, "F 2p": {"electrons_per_atom": 5.7, "centre_eV": -2.48, "lower_mark_eV": -5.3, "upper_mark_eV": -0.6}}, "shares_within_0.3_eV_of_the_valence_band_top_percent": {"F 2p": 75, "Hg 5d": 24, "the rest": 1}, "shares_within_0.3_eV_of_the_conduction_band_bottom_percent": {"F 2p": 13, "Si 3p": 1, "the rest": 86}, "shares_of_the_highest_filled_state_percent": {"F 2p": 79, "Hg 5d": 21, "the rest": 1}, "shares_of_the_lowest_empty_state_percent": {"F 2p": 11, "the rest": 89}}, "ground_state": {"method": "r²SCAN", "program": "our DFT code", "energy_above_hull_meV_per_atom": 0, "magnetic_order": "none"}, "notes_on_the_results": {"notes": ["The rest of the states lies in shells that aren't named, such as most elements' outer s, or in no orbital, as between the atoms. At the conduction-band bottom it is so large that the named shells are a poor description. Most metals' empty p shells aren't projected on, so their neighbours' counts and shares take in part of that weight."]}, "run_times": {"this_property": ["Our DFT code, r²SCAN single point with density of states (8 atoms, 6×6×6 k-mesh, 14×14×14 k-mesh for the density of states): 16 s on 16 vCPUs (Intel Xeon)."]}}